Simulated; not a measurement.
{"formula": "ZnInAlF6", "space_group": "Imma", "property": "Seebeck coefficient against doping and temperature", "of": {"carriers": "holes"}, "method": {"name": "Boltzmann equation at a constant relaxation time, on HSE06's bands with spin–orbit coupling, as our own script fitted them to its levels and r²SCAN's", "program": "The DFT code and BoltzTraP2 26.3.1", "known_error": "In our only tests with gaps over 1 eV in r²SCAN, on three oxides and TiCoSb, whose gaps reach 2.2 eV, it fell short of all 14 measured coefficients, typically by a third."}, "notes": ["BoltzTraP2 interpolated the bands from 129 k-points that symmetry leaves distinct, and misses further points near the edges by about 1 meV.", "Each mass is that of one parabolic band with as many holes and the same conductivity or Seebeck coefficient.", "The values without an axis are for grains of all orientations side by side.", "While one sign of carrier conducts, the coefficient depends on how the relaxation time changes with energy, and not on its length. The second set of values has scattering in proportion to the density of states, which in doped crystals missed measurements by more, nearly always falling short, and sometimes had the wrong sign.", "Doping only moves the Fermi level in the static crystal's bands, which is crude at 10²¹ per cm³. Phonon drag and polarons are left out, and whether the crystal can be so doped or so heated isn't calculated.", "The remaining notes are on the crystal's structure and ground state.", "The gap of a halide in r²SCAN is typically 25 to 35% too narrow, by our tests."], "caution": "Some of these results are doubtful; see the notes after them.", "values": {"net_doping_per_cm3": [1e+18, 1e+19, 1e+20, 1e+21], "seebeck_coefficient_microvolt_per_K": {"300 K": [778, 579, 380, 178], "600 K": [808, 609, 410, 207], "900 K": [824, 625, 427, 224]}, "seebeck_coefficient_with_scattering_by_density_of_states_microvolt_per_K": {"300 K": [799, 601, 403, 208], "600 K": [843, 645, 447, 245], "900 K": [863, 665, 466, 265]}, "seebeck_coefficient_by_axis_microvolt_per_K": {"a": {"300 K": [786, 588, 389, 186], "600 K": [812, 613, 414, 210], "900 K": [822, 623, 424, 220]}, "b": {"300 K": [734, 535, 336, 132], "600 K": [778, 580, 381, 182], "900 K": [835, 637, 439, 247]}, "c": {"300 K": [746, 548, 349, 141], "600 K": [786, 588, 389, 190], "900 K": [845, 647, 449, 257]}}, "conductivity_over_relaxation_time_1e18_per_ohm_m_s": {"300 K": [0.0035, 0.035, 0.35, 3.5], "600 K": [0.0032, 0.032, 0.32, 3.1], "900 K": [0.0029, 0.029, 0.29, 2.8]}, "conductivity_over_relaxation_time_by_axis_1e18_per_ohm_m_s": {"a": {"300 K": [0.0088, 0.088, 0.88, 8.8], "600 K": [0.0084, 0.084, 0.83, 8.2], "900 K": [0.0077, 0.077, 0.77, 7.5]}, "b": {"300 K": [0.0012, 0.012, 0.12, 1.0], "600 K": [0.00079, 0.0079, 0.078, 0.7], "900 K": [0.00068, 0.0068, 0.068, 0.64]}, "c": {"300 K": [0.00066, 0.0066, 0.066, 0.59], "600 K": [0.00047, 0.0047, 0.046, 0.42], "900 K": [0.00042, 0.0042, 0.042, 0.4]}}, "fermi_level_below_the_valence_band_top_eV": {"300 K": [-0.18, -0.12, -0.06, 0.01], "600 K": [-0.4, -0.28, -0.16, -0.03], "900 K": [-0.62, -0.45, -0.27, -0.07]}, "conductivity_mass_in_electron_masses": {"300 K": [7.9, 7.9, 8.0, 8.2], "600 K": [8.8, 8.8, 8.8, 9.0], "900 K": [9.6, 9.6, 9.7, 9.9]}, "seebeck_mass_in_electron_masses": {"300 K": [9.0, 9.0, 8.9, 7.9], "600 K": [5.7, 5.7, 5.6, 5.1], "900 K": [4.3, 4.3, 4.3, 3.9]}, "highest_power_factor_over_relaxation_time_1e10_W_per_m_K2_s": {"300 K": 11, "600 K": 13, "900 K": 14}, "doping_at_that_power_factor_per_cm3": {"300 K": 9e+20, "600 K": 1e+21, "900 K": 1e+21}, "seebeck_coefficient_at_that_power_factor_microvolt_per_K": {"300 K": 185, "600 K": 207, "900 K": 224}, "gap_of_these_bands_eV": 4.98}, "structure": {"cell": {"a": 7.051, "b": 7.157, "c": 10.034}, "sites": [["Zn", "4a", 0, 0, 0], ["In", "4e", 0, 0.25, 0.6594], ["Al", "4c", 0.25, 0.25, 0.25], ["F", "4e", 0, 0.25, 0.2958], ["F", "4e", 0, 0.25, 0.9063], ["F", "16j", 0.2085, 0.0708, 0.1286]], "relaxed_in": "r²SCAN", "starting_structure": "a calculated one from the Alexandria database"}, "ground_state": {"method": "r²SCAN", "program": "dft", "energy_above_hull_meV_per_atom": 15, "magnetic_order": "none"}, "notes_on_the_results": {"notes": ["The holes are so heavy that they may hop rather than move in bands, which the calculation assumes.", "The bands are r²SCAN's, corrected by a fit to HSE06's own levels at 36 k-points. Near the edges the fit misses a point that is left out of it by about 3 meV, on average.", "The bands have a gap of 4.98 eV, against a gap of 4.31 eV in r²SCAN with spin–orbit coupling.", "Within 0.3 eV of their top, the valence bands have maxima at the zone-boundary point k = (0, 0.5, 0.5) (one valley). Here k is in the reciprocal axes of the conventional cell. Valleys with a barrier of under 15 meV between them count as one.", "The highest power factor is sought among the dopings of 10¹⁷ to 10²¹ per cm³ that give the coefficient the carriers' own sign, and leave the Fermi level within 0.5 eV of the gap. At 600 and 900 K it is still rising at one of those limits."]}, "run_times": {"this_property": ["r²SCAN+SOC single point with band energies, 6 runs (18 atoms, 48 k-points): from 6 s (bands at 6 k-points) to 54 s (bands at 63 k-points) on 16 vCPUs, summing to 2.8 min.", "Gaussian-process model of a hybrid's correction to the bands, 3 runs: 1 to 2 s each on 4 vCPUs (AMD EPYC), summing to 4 s.", "HSE06+SOC single point with band energies, 2 runs (18 atoms, 16 k-points, light settings): 2.7 min (bands at 12 k-points) and 3.2 min (bands at 18 k-points) on 16 vCPUs (Intel Xeon).", "BoltzTraP2, band interpolation and Boltzmann transport (18 atoms, 5 bands, 129 irreducible k-points): 4 s on 4 vCPUs (AMD EPYC).", "BoltzTraP2, band interpolation and search for valleys (18 atoms, 5 bands, 129 irreducible k-points): 2 s on 4 vCPUs (AMD EPYC).", "Together these used 2.3 vCPU-hours."]}}